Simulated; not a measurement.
{"series": "Exchange of acac in Cr(acac)3 with a co-reactant, in the gas", "what_changes": "the co-reactant", "about": "These values are gathered from the members' own records, and the series may have further members that aren't given here. A pair of members is compared in the methods that have both. The methods disagree on it if two put it in opposite orders, each by more than any stated margin, and it's otherwise too close to tell if one is within that margin. Signs are counted likewise. A percentage is null where the mean size is within the margin. Agreement between methods doesn't show that they're right.", "quantities": [{"quantity": "the reaction's enthalpy at 298 K, in kJ/mol", "methods_and_checks": ["Single points, in Gaussian bases, on PBE0-D3(BJ) structures, with shared vibrational and spin–orbit terms. CCSD(T) is in a triple-zeta basis, with MP2's correction to quadruple zeta. A member may never have been made. The check that follows covers only the members that are marked as within it. On 30 measured exchange enthalpies (nearly all the mean, per ligand, of replacing all of a centre's halides, methyls or hydrides with HF or water), ωB97M-V is off by a mean of 5 kJ/mol (11%), and passes the marks that were set beforehand."], "members": [{"member": "HF, which leaves F on the centre and gives H–acac", "ωB97M-V": 82.6, "PBE0-D3(BJ)": 77.4, "r²SCAN-D4": 80.3, "ωB97M(2)": 89.1}, {"member": "NH3, which leaves NH2 on the centre and gives H–acac", "ωB97M-V": 160.1, "PBE0-D3(BJ)": 150.2, "r²SCAN-D4": 158.8, "ωB97M(2)": 160.0}, {"member": "H2O, which leaves OH on the centre and gives H–acac", "ωB97M-V": 133.8, "PBE0-D3(BJ)": 126.1, "r²SCAN-D4": 130.3, "ωB97M(2)": 134.7}], "agreement": {"margin": 4.0, "all methods": {"on_each_member's_sign": {"agree": 3, "disagree": 0}, "on_each_pair's_order": {"agree": 3, "disagree": 0}}, "PBE0-D3(BJ) against ωB97M-V": {"on_each_member's_sign": {"agree": 3, "disagree": 0}, "on_each_pair's_order": {"agree": 3, "disagree": 0}, "mean_difference": -7.6, "mean_absolute_difference_as_percent_of_the_mean_size": 6.1, "mean_absolute_difference_in_changes_between_members_as_percent_of_their_mean_size": 6.1}, "r²SCAN-D4 against ωB97M-V": {"on_each_member's_sign": {"agree": 3, "disagree": 0}, "on_each_pair's_order": {"agree": 3, "disagree": 0}, "mean_difference": -2.37, "mean_absolute_difference_as_percent_of_the_mean_size": 1.9, "mean_absolute_difference_in_changes_between_members_as_percent_of_their_mean_size": 2.8}, "ωB97M(2) against ωB97M-V": {"on_each_member's_sign": {"agree": 3, "disagree": 0}, "on_each_pair's_order": {"agree": 3, "disagree": 0}, "mean_difference": 2.43, "mean_absolute_difference_as_percent_of_the_mean_size": 2.0, "mean_absolute_difference_in_changes_between_members_as_percent_of_their_mean_size": 8.5}}}, {"quantity": "the saddle point's enthalpy over the separate reactants at 298 K, in kJ/mol", "methods_and_checks": ["Single points, in Gaussian bases, on PBE0-D3(BJ) structures, with shared vibrational and spin–orbit terms. CCSD(T) is in a triple-zeta basis, with MP2's correction to quadruple zeta. A member may never have been made. The check that follows covers only the members that are marked as within it. A check on 9 measured activation energies (of β-hydride elimination from alkyls of B, Al and Ga, and of the decay of SiH4, Si2H6 and GeH4) missed its marks, as only 5 gave a saddle in PBE0. With ωB97M-V added for such saddles, 9 of the same cases give one, and ωB97M-V is off by a mean of 10 kJ/mol (6.3%), and most on Si2H6, whose saddle lies under its products. Its changes between like molecules are 83% off, and too few are clear for a verdict. Any complex of the two reactants isn't calculated here. Where a Lewis acid meets a base such as NH3 or H2O, the barrier from their complex can be higher by 100 kJ/mol or more."], "members": [{"member": "NH3, which leaves NH2 on the centre and gives H–acac", "note": "In enthalpy the saddle lies below the separate products, so parting those takes more than this barrier. ", "ωB97M-V": 130.3, "PBE0-D3(BJ)": 127.2, "r²SCAN-D4": 134.5, "ωB97M(2)": 133.4}, {"member": "H2O, which leaves OH on the centre and gives H–acac", "note": "In enthalpy the saddle lies below the separate products, so parting those takes more than this barrier. ", "ωB97M-V": 92.1, "PBE0-D3(BJ)": 90.3, "r²SCAN-D4": 90.7, "ωB97M(2)": 95.5}], "agreement": {"margin": 4.0, "all methods": {"on_each_member's_sign": {"agree": 2, "disagree": 0}, "on_each_pair's_order": {"agree": 1, "disagree": 0}}, "PBE0-D3(BJ) against ωB97M-V": {"on_each_member's_sign": {"agree": 2, "disagree": 0}, "on_each_pair's_order": {"agree": 1, "disagree": 0}, "mean_difference": -2.45, "mean_absolute_difference_as_percent_of_the_mean_size": 2.2, "mean_absolute_difference_in_changes_between_members_as_percent_of_their_mean_size": 3.4}, "r²SCAN-D4 against ωB97M-V": {"on_each_member's_sign": {"agree": 2, "disagree": 0}, "on_each_pair's_order": {"agree": 1, "disagree": 0}, "mean_difference": 1.4, "mean_absolute_difference_as_percent_of_the_mean_size": 2.5, "mean_absolute_difference_in_changes_between_members_as_percent_of_their_mean_size": 14.7}, "ωB97M(2) against ωB97M-V": {"on_each_member's_sign": {"agree": 2, "disagree": 0}, "on_each_pair's_order": {"agree": 1, "disagree": 0}, "mean_difference": 3.25, "mean_absolute_difference_as_percent_of_the_mean_size": 2.9, "mean_absolute_difference_in_changes_between_members_as_percent_of_their_mean_size": 0.8}}}]}